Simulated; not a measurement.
{"formula": "Tl4GeCl6", "space_group": "Cc", "property": "Bader charges", "method": {"name": "r²SCAN+rVV10, with Bader's analysis of the density", "program": "our DFT code", "known_error": "In our tests on over 100 crystals, our DFT code's and VASP's mean charges of an element differed by 0.01 e in the median, and by about 0.3 e at most, in perchlorates, where our DFT code's match a calculation with all the electrons."}, "notes": ["Sites are numbered by element in the order of the structure's list, and are given only where an element's atoms differ by 0.05 e or more.", "A Bader charge is not an oxidation state: in a salt it's usually smaller, and in an alloy it also counts how the atoms share the space.", "Our own script averages the atoms' charges, and gives any maximum of the density on a bond between two like atoms of a non-metal or metalloid to those atoms.", "The values leave out spin–orbit coupling.", "The remaining notes are on the crystal's structure and ground state.", "Without spin–orbit coupling, the gap in r²SCAN+rVV10 of a halide of Tl or Pb is typically about 10% too narrow.", "With spin–orbit coupling a gap in r²SCAN+rVV10 is usually too narrow, so it needn't be nearer the real one than the gap without."], "caution": "The crystal's structure or ground state is in some doubt; see the notes after the results.", "structure": {"cell": {"a": 12.64, "b": 6.53, "c": 16.434, "beta": 105.27}, "sites": [["Tl", "4a", 0, 0.2416, 0], ["Tl", "4a", 0.1528, 0.2004, 0.3259], ["Tl", "4a", 0.3289, 0.2092, 0.006], ["Tl", "4a", 0.2507, 0.3082, 0.6864], ["Ge", "4a", 0.4363, 0.2029, 0.2636], ["Cl", "4a", -0.0274, 0.4317, 0.1825], ["Cl", "4a", -0.0198, 0.0693, 0.67], ["Cl", "4a", 0.1263, 0.3065, 0.8501], ["Cl", "4a", 0.2607, 0.3367, 0.5086], ["Cl", "4a", 0.2134, 0.1902, 0.1428], ["Cl", "4a", 0.4454, 0.3794, 0.8752]], "relaxed_in": "r²SCAN+rVV10", "starting_structure": "a calculated one from the Alexandria database"}, "values": {"mean_charges_e": {"Tl": 0.74, "Ge": 1.12, "Cl": -0.68}, "charges_of_unlike_sites_e": {"Cl1": -0.64, "Cl2": -0.62, "Cl3": -0.67, "Cl4": -0.71, "Cl5": -0.71, "Cl6": -0.72}, "mean_basin_volumes_Å3": {"Tl": 31.8, "Ge": 20.8, "Cl": 29.5}}, "ground_state": {"method": "r²SCAN+rVV10", "program": "our DFT code", "energy_above_hull_meV_per_atom": 55, "magnetic_order": "none"}, "notes_on_the_results": {"notes": ["The remaining notes are on the crystal's structure and ground state.", "The crystal's relaxation moved far from the starting structure."]}, "run_times": {"this_property": ["Our DFT code, r²SCAN+rVV10 single point with Bader charges (22 atoms, 72 k-points): 75 s on 16 vCPUs (Intel Xeon)."]}}